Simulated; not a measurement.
{"formula": "C18H18O2S2", "space_group": "P2_1/c", "property": "orbital make-up of the electronic states", "method": {"name": "r²SCAN+rVV10, with Löwdin's projections of the states", "program": "our DFT code", "known_error": "In our tests on 61 crystals, our DFT code and VASP agreed within 0.05 eV on a centre and 1 point on a share nine times in ten, but another choice of orbitals often changes a share by 10 to 60% of itself, and typically moves a centre by 0.1 eV, or by 0.3 for an early metal's d and 0.7 for a metal's p."}, "notes": ["Our DFT code projects the states on free atoms' orbitals, made orthogonal by Löwdin's method, and our own script averages over energy, so counts and shares are approximate.", "A shell's centre is the mean energy of the middle 80% of its filled states, over all its element's atoms, and its marks are the means around their 10% and 90% points. Its count includes its share of the bonds, so a formally empty shell has one too.", "What a shell has below the lowest energy that is counted, as in the 2s bands of N, O and F, is left out, so its count can be short.", "Energies are from the valence-band top, and states are counted down to −12 eV. A shell may have gaps between its marks, so its centre is a mean and needn't be a level. Weight in a distant band can pull a mark far out, and the centre too.", "The shares of the highest filled and the lowest empty state are means over any states that are degenerate with them. Those within 0.3 eV can differ, since a flatter band nearby can outweigh that state.", "The rest of the states lies in shells that aren't named, such as most elements' outer s, or in no orbital, as between the atoms.", "The remaining notes are on the crystal's structure and ground state.", "In a crystal of molecules, the gap in r²SCAN+rVV10 was typically 35 to 45% narrower than by G₀W₀ in our tests."], "values": {"filled_shells": {"C 2p": {"electrons_per_atom": 2.8, "centre_eV": -4.5, "lower_mark_eV": -8.9, "upper_mark_eV": -1.0}, "H 1s": {"electrons_per_atom": 0.7, "centre_eV": -5.21, "lower_mark_eV": -9.6, "upper_mark_eV": -2.5}, "O 2p": {"electrons_per_atom": 4.6, "centre_eV": -3.29, "lower_mark_eV": -6.4, "upper_mark_eV": -0.5}, "S 3p": {"electrons_per_atom": 4.0, "centre_eV": -2.17, "lower_mark_eV": -6.5, "upper_mark_eV": -0.2}}, "shares_within_0.3_eV_of_the_valence_band_top_percent": {"S 3p": 54, "C 2p": 38, "O 2p": 6, "H 1s": 1, "the rest": 1}, "shares_within_0.3_eV_of_the_conduction_band_bottom_percent": {"C 2p": 72, "O 2p": 16, "S 3p": 7, "H 1s": 1, "the rest": 5}, "shares_of_the_highest_filled_state_percent": {"S 3p": 51, "C 2p": 45, "O 2p": 3, "H 1s": 1, "the rest": 1}, "shares_of_the_lowest_empty_state_percent": {"C 2p": 72, "O 2p": 17, "S 3p": 6, "H 1s": 1, "the rest": 5}}, "structure": {"cell": {"a": 13.012, "b": 4.807, "c": 12.99, "beta": 107.2}, "sites": [["C", "4e", 0.0195, 0.0885, 0.4607], ["C", "4e", 0.0912, 0.5793, 0.9101], ["C", "4e", 0.2457, 0.2043, 0.8972], ["C", "4e", 0.2736, 0.5067, 0.2296], ["C", "4e", 0.3004, 0.011, 0.8417], ["C", "4e", 0.323, 0.7037, 0.1823], ["C", "4e", 0.3803, 0.6629, 0.4055], ["C", "4e", 0.3997, 0.6176, 0.7459], ["C", "4e", 0.4297, 0.6413, 0.8577], ["H", "4e", 0.0495, 0.6696, 0.1028], ["H", "4e", 0.0487, 0.7603, 0.8671], ["H", "4e", 0.0645, 0.2685, 0.5028], ["H", "4e", 0.1637, 0.6507, 0.9708], ["H", "4e", 0.2157, 0.1349, 0.6786], ["H", "4e", 0.302, 0.7172, 0.0954], ["H", "4e", 0.4021, 0.6408, 0.4923], ["H", "4e", 0.4368, 0.4621, 0.7081], ["H", "4e", 0.4919, 0.507, 0.9069], ["O", "4e", 0.2725, 0.2339, 0.9946], ["S", "4e", 0.1336, 0.1139, 0.3106]], "relaxed_in": "r²SCAN+rVV10", "starting_structure": "a measured one from the Crystallography Open Database"}, "ground_state": {"method": "r²SCAN+rVV10", "program": "our DFT code", "energy_above_hull_meV_per_atom": 146, "magnetic_order": "none"}, "notes_on_the_results": {"notes": ["The remaining notes are on the crystal's structure and ground state.", "Its volume ends 5% smaller than in the measured structure from which it began. The calculation leaves out thermal and zero-point expansion."]}, "run_times": {"this_property": ["Our DFT code, r²SCAN+rVV10 single point with density of states (80 atoms, 45 k-points, 300-point k-mesh for the density of states): 85 s on 16 vCPUs (AMD EPYC)."]}}